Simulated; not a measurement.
{"formula": "Rb2(O2)F6", "space_group": "P1", "property": "spin–orbit splittings at the band edges", "method": {"name": "r²SCAN with spin–orbit coupling", "program": "dft", "known_error": "In our tests on 11 semiconductors with no atom heavier than tellurium, r²SCAN's split-off energies were typically 5% under the measured ones (in Carrier and Wei, arXiv:cond-mat/0403409), while its gaps are usually too narrow, and its spin splittings have had only one test against measurement (Sakano et al., arXiv:1205.3005)."}, "notes": ["The bands, and so the gap, were made self-consistent with spin–orbit coupling, with no atom moved.", "Coordinates of k are in the reciprocal axes of the conventional cell.", "The remaining notes are on the crystal's structure and ground state.", "DFT overbinds the F₃⁻ ion. In our test of the free ion, F⁻ and F₂ bind by 1.03 eV in CCSD(T), but by 1.76 in r²SCAN and 1.24 in HSE06. So a crystal that holds it can seem more stable than it is, by about that difference for each ion. In our tests on three salts of Br₃⁻ and I₃⁻, which are measured from the solid halogens, r²SCAN and HSE06 differed by under 0.1 eV, against 0.6 to 0.7 for those of F₃⁻.", "The gap of a halide in r²SCAN is typically 25 to 35% too narrow, by our tests."], "caution": "The crystal's structure or ground state is in some doubt; see the notes after the results.", "structure": {"cell": {"a": 5.248, "b": 5.736, "c": 6.447, "alpha": 69.37, "beta": 89.7, "gamma": 87.97}, "sites": [["Rb", "1a", 0, 0, 0], ["Rb", "1a", 0.5001, 0.4174, 0.2389], ["O", "1a", 0.5581, 0.8075, 0.5992], ["O", "1a", 0.7231, 0.6569, 0.639], ["F", "1a", 0.0141, 0.2276, 0.3341], ["F", "1a", 0.0477, 0.9946, 0.5672], ["F", "1a", 0.5138, 0.9034, 0.272], ["F", "1a", 0.6054, 0.3709, 0.7162], ["F", "1a", 0.4992, 0.8604, 0.8616], ["F", "1a", 0.9934, 0.4797, 0.0686]], "relaxed_in": "r²SCAN", "starting_structure": "a calculated one from the Open Quantum Materials Database"}, "values": {"r²SCAN_gap_without_the_coupling_eV": 1.87, "r²SCAN_gap_with_the_coupling_eV": 1.87, "valence_top_at": "zone-boundary point k = (0, 0, 0.5)", "conduction_bottom_at": "zone-boundary point k = (0, 0, 0.5)", "valence_spin_splitting_meV": 0, "valence_spin_splitting_coefficient_α_eV_Å": "under 0.05", "conduction_spin_splitting_meV": 0, "conduction_spin_splitting_coefficient_α_eV_Å": "under 0.05"}, "ground_state": {"method": "r²SCAN", "program": "dft", "energy_above_hull_meV_per_atom": 27, "magnetic_order": "none"}, "notes_on_the_results": {"notes": ["Without the coupling, neither edge is a threefold level that lies clear of the other bands, so no split-off energy is given.", "Spins at the valence edge: the band's two branches lie within 1 meV of each other. Near the zone-boundary point k = (0, 0, 0.5) they have no splitting that is linear in k, or one with a coefficient under 0.05 eV Å. The fit gives about 0.013, which is too small to be resolved here.", "Spins at the conduction edge: the band's two branches lie within 1 meV of each other. Near the zone-boundary point k = (0, 0, 0.5) they have no splitting that is linear in k, or one with a coefficient under 0.05 eV Å. The fit gives about 0.005, which is too small to be resolved here.", "The remaining notes are on the crystal's structure and ground state.", "The crystal's relaxation moved far from the starting structure."]}, "run_times": {"this_property": ["r²SCAN+SOC single point with band energies (10 atoms, 60 k-points, with a search for the band edges over many further k-points): 17 s on 16 vCPUs (AMD EPYC)."]}}